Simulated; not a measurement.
{"material": "amorphous Si₄₃N₂₇C₂₁H₉ at 2.811 g/cm³", "nominal_atomic_percent": {"C": 21.0, "H": 9.0, "N": 27.0, "Si": 43.0}, "how_its_cells_were_made": "Learned potentials (NEPs) cooled 6 melts of about 108 atoms (starting temperature 4000 K) at 8.8 to 35 K/ps, at the stated density. Of several coolings of each, the amorphous one of lowest energy was annealed by the learned potential PET-MAD. The amorphous ones were 3 from the NEP fitted to PBEsol. VASP, in r²SCAN+rVV10 without spin, then relaxed each glass's atoms at 0 K. Springs hindered gas molecules from forming while it was hot. The density is an input. So fast a quench leaves far more dangling bonds than a real film has, and the composition may really crystallise or unmix.", "cell": "Number 1 of 3. One cell's values scatter about the glass's.", "atoms_in_the_cell": {"C": 23, "H": 9, "N": 29, "Si": 46}, "structure": {"method": "A learned potential's quench, last relaxed in r²SCAN+rVV10 by our DFT code.", "cubic_cell_side_angstrom": 10.542, "positions_angstrom": {"C": [[3.24, 4.43, 3.1], [10.12, 1.76, 2.32], [9.44, 6.25, 8.0], [7.81, 7.75, 5.79], [1.4, 6.93, 3.61], [6.74, 4.83, 6.69], [1.78, 6.97, 7.16], [7.92, 4.08, 1.37], [2.87, 1.52, 3.04], [3.88, 0.48, 9.02], [6.4, 5.53, 3.64], [0.19, 1.88, 5.23], [1.0, 9.69, 9.04], [6.91, 8.55, 2.67], [6.38, 2.07, 9.95], [7.96, 2.96, 4.37], [1.22, 4.61, 9.2], [1.43, 9.54, 1.53], [0.84, 1.93, 8.23], [3.46, 8.18, 9.95], [6.31, 9.5, 10.01], [8.36, 10.44, 4.65], [7.24, 1.0, 1.83]], "H": [[2.44, 4.5, 5.79], [1.92, 1.15, 0.09], [6.61, 8.54, 10.42], [3.19, 8.16, 5.06], [2.57, 4.08, 3.88], [0.09, 1.2, 7.92], [6.54, 9.43, 8.95], [3.3, 5.83, 5.24], [3.22, 9.5, 3.62]], "N": [[4.12, 3.16, 8.19], [2.48, 3.55, 6.13], [9.0, 8.65, 8.73], [9.13, 9.64, 0.72], [0.51, 7.25, 10.33], [5.29, 3.14, 2.2], [3.53, 3.03, 0.1], [10.42, 9.15, 6.43], [5.03, 3.1, 5.08], [4.11, 5.55, 9.21], [5.68, 6.32, 0.91], [8.38, 6.94, 0.43], [9.55, 7.88, 2.96], [6.95, 5.36, 9.23], [0.06, 4.28, 6.4], [2.67, 5.98, 0.91], [5.17, 7.26, 7.7], [0.65, 10.15, 4.01], [3.78, 1.16, 6.13], [6.94, 1.75, 6.79], [4.13, 7.33, 2.83], [5.73, 9.76, 6.6], [8.51, 0.75, 9.24], [8.81, 3.38, 8.48], [4.52, 10.21, 1.47], [0.13, 5.05, 1.53], [9.45, 4.98, 3.91], [3.06, 9.13, 7.17], [5.63, 0.45, 4.14]], "Si": [[10.12, 10.5, 5.32], [1.64, 8.59, 10.42], [9.71, 10.05, 9.54], [5.94, 8.07, 6.35], [1.0, 2.81, 6.57], [8.45, 8.27, 1.54], [2.91, 6.22, 2.63], [1.33, 8.84, 7.4], [9.7, 3.61, 5.04], [4.5, 9.72, 10.28], [0.57, 5.55, 7.62], [7.66, 2.04, 8.52], [6.64, 2.67, 1.2], [5.72, 7.01, 2.54], [9.44, 7.24, 9.6], [1.13, 5.7, 0.23], [6.0, 10.3, 2.5], [5.03, 4.2, 3.57], [1.97, 0.73, 9.21], [10.43, 3.17, 9.34], [4.1, 6.57, 0.13], [8.43, 1.36, 3.28], [5.58, 5.64, 8.22], [6.74, 3.15, 5.77], [3.92, 2.83, 6.55], [4.24, 1.4, 4.44], [6.72, 0.32, 5.63], [2.36, 6.99, 5.3], [8.12, 8.62, 4.14], [7.35, 0.43, 10.54], [9.14, 8.0, 7.13], [7.2, 5.65, 0.36], [4.6, 2.1, 9.52], [10.5, 0.31, 1.05], [4.16, 10.42, 7.23], [6.67, 6.19, 5.36], [7.9, 4.45, 3.23], [9.79, 3.49, 1.18], [3.11, 4.13, 9.32], [3.56, 3.0, 1.87], [0.73, 8.68, 3.05], [8.13, 4.93, 8.03], [10.42, 6.06, 3.01], [3.48, 7.65, 8.08], [0.97, 1.35, 3.6], [3.02, 10.26, 2.36]]}}, "density": {"method": "It's an input.", "g_per_cm3": 2.81}, "pressure": {"method": "The static pressure at that density, in r²SCAN+rVV10 by our DFT code.", "known_error": "It was within 1.5 GPa of VASP's in 19 films. It depends on the quench, and isn't a prediction of a deposited film's stress.", "gpa": -7.7}, "thermal_conductivity": {"method": "Calculated by the harmonic theory of Allen and Feldman, in r²SCAN+rVV10 without spin, by our plane-wave PAW DFT code. That relaxed the cell's atoms again at its volume, to 0.003 eV/Å, and found its force constants by perturbation theory, at 500 eV and the k-point (¼, ¼, ¼). They were interpolated to 4×4×4 wavevectors, with the long-ranged forces of the Born charges. A mode's diffusivity sums its couplings to the others by the heat flux, and we gave that sum's delta function a Gaussian's standard deviation of 1.7 meV, which is four spacings of the lower half of the modes. The modes have Bose–Einstein statistics, and the structure is frozen at every temperature. Anharmonicity, the long free paths of sound waves, any electrons' heat and a film's interfaces are left out.", "known_error": "It failed its check, and can read far too low. For 17 films of silicon nitride, silicon and carbon at room temperature, it gave a median 0.7 of the measured value, and 0.4 to 1.0 for eight in ten. It told them apart no better than one constant does. Hydrogenated silicon came out at a third of the measured value, and a bulk diamond-like carbon at under a tenth. Three carbon films read 0.8 to 1.5 at room temperature, and 0.4 to 0.9 at 100 K.", "cautions": ["Some of these results are doubtful; see the notes after them."], "at_300_k_w_per_m_k": 1.4, "along_x_y_and_z_at_300_k_w_per_m_k": [1.4, 1.39, 1.42], "by_temperature_w_per_m_k": {"100 K": 0.54, "150 K": 0.863, "200 K": 1.1, "250 K": 1.28, "300 K": 1.4, "400 K": 1.57, "500 K": 1.66, "600 K": 1.72}, "notes_on_the_results": {"cautions": ["In this cell, halving or doubling the Gaussian changes the value at 300 K by 12%.", "In this cell, halving or doubling the Gaussian changes the value at 100 K by 28%."]}}, "dielectric_response": {"method": "Perturbation theory in r²SCAN+rVV10 by our DFT code, on a shifted 2×2×2 mesh, with the ions' part from the harmonic modes at Γ. One soft mode can dominate that part in a cell.", "known_error": "These weren't checked against measurements, and defect levels in a quenched cell's gap can inflate them. In 16 cells the electronic constant was a median 7% above that of a method in VASP, and the static one 11%.", "electronic_dielectric_constant": 5.64, "static_dielectric_constant": 10.6, "mean_born_charges_e": {"C": -2.36, "H": -0.15, "N": -2.76, "Si": 2.95}}, "notes_on_the_results": {"remarks": ["3 of the 6 melts ended with crystallites or stacked layers, and are left out."]}, "run_times": ["r²SCAN+rVV10 relaxation, perturbation theory with a field and Allen–Feldman sums in our DFT code (107 atoms): 601 s on 16 vCPUs (AMD EPYC)."]}